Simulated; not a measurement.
{"formula": "CaMn2F10", "space_group": "C2", "property": "band gap and magnetic moments under pressure", "method": {"name": "r²SCAN+U (U = 1.7 eV on Mn), from cells of slightly less and more volume with the shape and atoms relaxed, at 0 K", "program": "dft", "known_error": "In our tests of r²SCAN on nine mostly stiff crystals without moments, the gap's dE/d ln V was on average 1.0 eV from the measured one and its dE/dP 7 meV per GPa, though a soft crystal's error per GPa can be many times that, and those tests say nothing of a magnet's slopes."}, "notes": ["The remaining notes are on the crystal's structure and ground state.", "In our tests on five chlorides and bromides, the gap in r²SCAN with a U was up to 1.5 eV too narrow. We have tested no fluoride, whose gap may be several eV too narrow.", "r²SCAN+U can choose the wrong magnetic order, or give one to a crystal that really has none."], "caution": "Some of these results are doubtful; see the notes after them.", "values": {"gap_slope_with_pressure_meV_per_GPa": 50.9, "gap_slope_with_log_volume_eV": -1.29, "least_direct_gap_slope_with_log_volume_eV": -1.2, "log_moment_slope_with_log_volume": 0.03, "hydrostatic_bulk_modulus_GPa": 25.3}, "structure": {"cell": {"a": 8.849, "b": 6.466, "c": 7.251, "beta": 115.26}, "sites": [["Ca", "2a", 0, 0, 0], ["Mn", "4c", 0.0044, 0.462, 0.2548], ["F", "2a", 0, 0.3879, 0], ["F", "2b", 0, 0.5321, 0.5], ["F", "4c", 0.0241, 0.1902, 0.7284], ["F", "4c", 0.0261, 0.7312, 0.2094], ["F", "4c", 0.219, 0.4306, 0.3701], ["F", "4c", 0.2219, 0.4958, 0.8725]], "relaxed_in": "r²SCAN+U (U = 1.7 eV on Mn)", "starting_structure": "a calculated one from the Materials Project"}, "ground_state": {"method": "r²SCAN+U", "program": "dft", "energy_above_hull_meV_per_atom": 52, "band_gap_eV": 2.39, "magnetic_order": "antiferromagnetic", "kind_of_order_is_decided_in_this_method": false}, "notes_on_the_results": {"notes": ["With 2% less and more volume (steps of 0.02 in ln V), and the shape and atoms relaxed, in the same magnetic order, the pressure changes by +0.49 and −0.52 GPa, which is a bulk modulus of 25.3 GPa. Each 1% of volume changes a by 0.43%, b by 0.37% and c by 0.19%, and the angles too.", "The r²SCAN+U gap changes by +27 meV when squeezed and by −25 meV when stretched, so dE/d ln V is −1.29 eV and dE/dP is 50.9 meV per GPa.", "The least direct gap changes by +25 meV when squeezed and by −23 meV when stretched, so its dE/d ln V is −1.20 eV and its dE/dP is 47.4 meV per GPa.", "The integral of the spin density's size, which is 0.50 μB per atom, changes by −0.05% when squeezed and by +0.06% when stretched, so d ln m/d ln V is 0.03.", "A small strain leads to a lower energy, so the structure may be unstable, and these results are for it with its symmetry kept.", "The remaining notes are on the crystal's structure and ground state.", "The crystal lies 52 meV per atom above another structure of this formula, one built by analogy with a form of CaFe₂F₁₀, in space group Pban.", "The magnetic order is undecided, since the lowest states are too close to rank with confidence.", "The gap depends on the order: in r²SCAN+U and on the same k-points, another state, with a net moment of 6.0 μB per formula unit, has a gap that is 0.60 eV narrower."]}, "run_times": {"this_property": ["r²SCAN+U relaxation in a fixed cell, 9 runs (13 atoms, 245 k-points, spin-polarised): from 43 s (2 steps) to 1.7 min (5 steps) on 16 vCPUs (AMD EPYC), summing to 11 min.", "r²SCAN+U single point with band energies, 3 runs (13 atoms, 245 k-points, bands at 100 k-points, spin-polarised): 34 to 39 s each on 16 vCPUs (AMD EPYC), summing to 1.9 min.", "Together these used 3.4 vCPU-hours."]}}